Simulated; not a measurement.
{"formula": "Sr4CrNb3O12", "space_group": "Im-3m", "property": "magnetic ordering temperature, exchange couplings and magnons", "method": {"name": "r²SCAN linear response, with a classical Monte Carlo", "program": "The DFT code and UppASD 6.0.2"}, "notes": ["The spins are turned slightly, with all the electrons free to relax, and the energy is mapped on E = −Σ J e·e over pairs of unit vectors, so a positive J favours parallel spins.", "The response leaves out the U with which the crystal was relaxed.", "The Curie–Weiss temperature is much rougher than an ordering temperature, and can have the wrong sign where couplings compete.", "A coupling's neighbours are the number of such pairs that an atom of its first site has, on average.", "The remaining notes are on the crystal's structure and ground state.", "r²SCAN+U can choose the wrong magnetic order, or give one to a crystal that really has none."], "caution": "Some of these results are doubtful; see the notes after them.", "structure": {"cell": {"a": 7.994}, "sites": [["Sr", "8c", 0.25, 0.25, 0.25], ["Cr", "2a", 0, 0, 0], ["Nb", "6b", 0, 0.5, 0.5], ["O", "12d", 0.25, 0, 0.5], ["O", "12e", 0.2496, 0, 0]], "relaxed_in": "r²SCAN+U (U = 1 eV on Cr)", "starting_structure": "a calculated one from the Alexandria database"}, "values": {"curie_temperature_K": 473, "mean_field_temperature_K": 557, "curie_weiss_temperature_K": 557, "model_keeps_the_order": true, "magnon_bandwidth_meV": 163, "mean_spins_by_hirshfeld_partitioning_μB": {"Cr": 2.48}, "chief_couplings": [{"pair": "Cr–Cr", "distance_Å": 6.92, "neighbours": 8, "J_meV": 5.9}, {"pair": "Cr–Cr", "distance_Å": 7.99, "neighbours": 6, "J_meV": 12.6}, {"pair": "Cr–Cr", "distance_Å": 11.3, "neighbours": 12, "J_meV": 1.5}, {"pair": "Cr–Cr", "distance_Å": 13.26, "neighbours": 24, "J_meV": 0.19}]}, "ground_state": {"method": "r²SCAN+U", "program": "dft", "energy_above_hull_meV_per_atom": 27, "magnetic_order": "ferrimagnetic"}, "notes_on_the_results": {"notes": ["An oxide or a halide without a gap is often a false metal, whose couplings can be far from the real crystal's.", "In this calculation it is a metal. The moment on Nb (0.45 μB) counts as induced, and not as a spin. Induced moments are by Hirshfeld's partitioning. The spins of Cr are given the atoms' own moments, by Hirshfeld's partitioning, since the DFT code's figure for the moment that turns with each is much smaller, or of the other sign. The magnons depend on that choice, and are rough.", "All of one atom's couplings add up to: Cr +144 meV. The model fades them out between 12 and 24 Å, and each sum is of the faded ones, though the chief couplings are given whole.", "In the model this order is stable against every small turn, so no spiral, canting or other order lies lower.", "The magnons are from linear spin-wave theory without anisotropy, and the stiffness D of ħω = Dq² is 3220 meV Å². That is an exchange stiffness A of 5.0 pJ/m. The stiffness is for the crystal's own net moment, which is 0.40 times the sum of the model's spins. With the two so far apart, neither stiffness is given as a value. The higher magnons would be broadened by the electrons' spin flips.", "The response is on a k-mesh of 343 points, with a smearing of 0.1 eV.", "A metal's distant couplings converge slowly. In our test on 142 metals of up to 16 atoms, by the force theorem, a k-mesh 1.5 times as fine, with the couplings faded out by 36 Å, changed the mean-field temperature by a median 1%. It changed those stiffnesses and magnon speeds that we would give as values by a median 3%, and one in ten by over 14%, and it reversed the order's stability against small turns in 9 of the metals.", "The remaining notes are on the crystal's structure and ground state.", "The lowest calculated mixture of competing phases rests on the fitted energy of Cr, with which that metal's compounds are usually off by 0.1 eV for each of its atoms, and seldom by over 0.3. Alloys and other metal-rich compounds of Cr are left out in r²SCAN+U, and one of them might lower the mixture.", "The ground state's Fermi level lies about 1.0 eV above a gap of about 1.5 eV, with 2 electrons between them for every 20 atoms.", "The crystal comes out as a metal with its U, which suits insulators: a U favours moments, and an order of charges or orbitals that would open a gap can be missed."]}, "run_times": {"this_property": ["r²SCAN single point (20 atoms, 4×4×4 k-mesh, spin-polarised, light settings): 9 s on 4 vCPUs (AMD EPYC).", "r²SCAN single point with exchange couplings (20 atoms, 7×7×7 k-mesh, spin-polarised): 7.7 min on 4 vCPUs (Intel Xeon).", "UppASD, classical Heisenberg Monte Carlo temperature scan with the model's ground state and spin waves (1 spin and 129 couplings per cell, supercells of some thousands of spins): 2.5 min on 2 vCPUs (AMD EPYC).", "Together these used 36 vCPU-minutes."]}}